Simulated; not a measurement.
{"formula": "Ca2MgWO6", "space_group": "P2_1/c", "property": "doping limits", "method": {"name": "r²SCAN supercells of the charged native defects, at one k-point, corrected for their size, and set against HSE06's band edges", "program": "VASP 6.6.1, with our DFT code for the band edges and the permittivity, and pydefect 0.10.1 for the correction", "known_error": "Where two crystals' limits differed by 0.75 eV or more, the one with the lower value had reached the higher measured carrier density in 26 of 26 p-type pairs, mostly against three oxides, and 36 of 47 n-type ones, and in wide gaps the limits can be too hopeful by 0.7 eV or more."}, "notes": ["The limits are from vacancies of Ca, Mg, W and O; the vacancy of a whole WO₆ ion; interstitial Ca, Mg, W and O; the antisites O on Ca, O on Mg, O on W, Ca on O, Mg on O, W on O, W on Ca, W on Mg, Ca on W and Mg on W. Net charges are in brackets, with any spin. With its electrons paired, each is taken at its usual charges, or, if it has none, at growing charges of both signs, up to one that is too great for it, and beyond 4 only as far as its ions' full charges lead. Unpaired electrons are tried where one of those states has a level for them. A listed state needn't be the defect's stable one anywhere in the gap, and at a high charge may include carriers that the host traps beside it. No molecular ion was calculated as an interstitial. The supercell has 80 atoms, and its images lie 10.8 Å apart. There, at one mean-value k-point, away from Γ, VASP relaxed 133 defect structures with PBEsol, and then, with r²SCAN, each defect's best at each charge that it held. A relaxation stops, often at its first step in the second functional, once it is predicted to gain under 4 meV more in the first or 8 meV in the second, and that gain is counted. One that runs out of steps may have up to 50 meV left. The size correction (after Kumagai and Oba) uses a static permittivity of 18 to 21 by axis.", "A limit is the Fermi level at which the first of these native defects costs nothing, and says nothing of whether a dopant dissolves or is shallow.", "The remaining notes are on the crystal's structure and ground state.", "In a wide-gap oxide of Ti, V, Nb, Ta, Mo or W, the gap in r²SCAN is typically 0 to 15% below the measured edge of absorption, by our tests."], "caution": "Some of these results are doubtful; see the notes after them.", "values": {"host_band_gap_eV": 4.85, "p_type_limit_above_valence_band_eV": 1.89, "n_type_limit_below_conduction_band_eV": 0.0, "growth_for_these_limits": "the best for each doping", "are_only_lower_bounds": true}, "structure": {"cell": {"a": 5.402, "b": 5.556, "c": 9.396, "beta": 124.95}, "sites": [["Ca", "4e", 0.2362, 0.0509, 0.7478], ["Mg", "2a", 0, 0, 0], ["W", "2d", 0.5, 0, 0.5], ["O", "4e", 0.17, 0.1953, 0.4563], ["O", "4e", 0.2589, 0.7162, 0.4509], ["O", "4e", 0.3483, 0.0276, 0.2595]], "relaxed_in": "r²SCAN", "starting_structure": "a measured one from the Crystallography Open Database"}, "ground_state": {"method": "r²SCAN", "program": "our DFT code", "energy_above_hull_meV_per_atom": 0, "magnetic_order": "none"}, "notes_on_the_results": {"notes": ["Aligned by the mean electrostatic potential, HSE06's valence-band top lies 0.74 eV below r²SCAN's, and its conduction-band bottom 0.39 eV above r²SCAN's, whose gap is 3.72 eV with the supercell's settings. These values leave out spin–orbit coupling, which narrows the ground state's gap by 0.08 eV. HSE06 can make a gap this wide too narrow, and both limits too hopeful. In our tests the limits were up to 0.7 eV too hopeful in main-group oxides and nitrides, and the gaps fell shortest in salts, while those of titanates and a tantalate were about right. The chemical potentials are bounded by the crystal's competing phases, calculated in our DFT code with r²SCAN at 0 K, and by O₂ at 1000 K and 1 bar, with free energies from CODATA and the NIST-JANAF tables. Any lower form of its own formula is ignored.", "p-type limit: 1.89 eV, counted from the valence-band top into the gap. With the Fermi level there, W on Mg (4+) costs nothing. This is in the growth that favours p-type doping most, with chemical potentials, counted from the elements at 0 K, of −5.39 eV for Ca, −4.85 eV for Mg, −7.90 eV for W and −1.10 eV for O, in equilibrium with O₂ gas at 1000 K and 1 bar, solid MgO from the Materials Project and solid Ca₃WO₆ from the Materials Project.", "In that growth, with the Fermi level at the valence-band top, the formation energies, in the order in which the donors would pin it, are −7.54 eV for W on Mg (4+), −3.97 eV for W on Mg (3+, spin 1/2), −2.46 eV for the O vacancy (2+), −4.05 eV for W on Ca (4+), −5.03 eV for the WO₆ vacancy (6+), −2.52 eV for Mg on O (4+), −2.54 eV for the WO₆ vacancy (5+, spin 1/2), −1.00 eV for interstitial Mg (2+), −2.86 eV for interstitial W (6+), −3.69 eV for W on O (8+), −1.62 eV for Ca on O (4+), −1.08 eV for W on Ca (3+, spin 1/2), −2.06 eV for W on O (7+, spin 1/2), −1.11 eV for interstitial W (5+, spin 1/2), 0.23 eV for W on O (6+), 0.58 eV for interstitial Ca (3+, spin 1/2), 0.59 eV for Mg on O (3+, spin 1/2), 0.40 eV for interstitial Ca (2+), 1.74 eV for W on O (5+, spin 1/2), 1.70 eV for Ca on O (3+, spin 1/2), 3.60 eV for O on W (5+, spin 1/2), 3.88 eV for W on O (4+), 4.01 eV for O on W (4+), 1.19 eV for the O vacancy (+, spin 1/2), 4.51 eV for O on W (3+, spin 1/2), 3.53 eV for O on Mg (2+), 3.77 eV for O on Ca (2+), 3.90 eV for Mg on O (2+), 6.94 eV for W on O (3+, spin 1/2), 5.22 eV for Ca on O (2+), 5.53 eV for O on W (2+), 4.34 eV for O on Mg (+, spin 1/2), 4.38 eV for O on Ca (+, spin 1/2), 4.92 eV for interstitial Ca (+, spin 1/2), 10.34 eV for W on O (2+), 7.08 eV for O on W (+, spin 1/2) and 14.37 eV for W on O (+, spin 1/2). Where a defect costs more at a greater charge, by these energies it never takes that charge with the Fermi level in the gap. For a lower form of W on O (8+) there is only a rough estimate from PBEsol, by which it would pin the Fermi level later. W on Mg (4+) has 6 O at 1.93 Å, where Mg had 6 O at 2.07 Å.", "n-type limit: 0.00 eV, counted from the conduction-band bottom into the gap, and so inside the band. Only with the Fermi level there would the Ca vacancy (2−) cost nothing. In a gap this wide, the error in that edge leaves it open whether n-type doping is hindered. This is in the growth that favours n-type doping most, with chemical potentials, counted from the elements at 0 K, of −2.76 eV for Ca, −2.21 eV for Mg, 0.00 eV for W and −3.73 eV for O, in equilibrium with elemental W, solid MgO from the Materials Project and solid Ca₃WO₆ from the Materials Project.", "In that growth, with the Fermi level at the conduction-band bottom, the formation energies, in the order in which the acceptors would pin it, are 0.01 eV for the Ca vacancy (2−), 0.10 eV for the Mg vacancy (2−), 0.75 eV for Mg on W (4−), 2.60 eV for O on Mg (4−), 2.67 eV for Ca on W (4−), 2.83 eV for O on Ca (4−), 5.09 eV for the W vacancy (6−), 2.85 eV for Mg on W (3−, spin 1/2), 2.31 eV for interstitial O (2−), 6.37 eV for the W vacancy (5−, spin 1/2), 3.86 eV for O on Ca (3−, spin 1/2), 4.05 eV for O on Mg (3−, spin 1/2), 9.65 eV for O on W (7−, spin 1/2), 4.61 eV for Ca on W (3−, spin 1/2), 10.15 eV for O on W (6−), 11.18 eV for O on W (5−, spin 1/2), 4.92 eV for O on Ca (2−), 5.16 eV for O on Mg (2−), 11.70 eV for O on W (4−), 3.79 eV for interstitial O (−, spin 1/2), 13.39 eV for O on W (3−, spin 1/2), 15.49 eV for O on W (2−, spin 1), 7.90 eV for O on Ca (−, spin 1/2), 8.37 eV for O on Mg (−, spin 1/2) and 17.79 eV for O on W (−, spin 1/2). Around the Ca vacancy (2−), its 8 nearest O (at first 2.33 to 2.73 Å away) move about 0.1 Å outwards.", "O on Ca (4+), O on Ca (3+), O on Mg (4+) and O on Mg (3+) are left out, since each doesn't hold that charge here, and takes electrons from the valence band or from distant atoms. O on W (8−), Ca on O (2−), Ca on O (−), Mg on O (2−), Mg on O (−), W on O (2−) and W on O (−) are left out, since each doesn't hold that charge here, and gives electrons to the conduction band or to distant atoms. Whether a defect holds a charge was tested only in PBEsol or r²SCAN, so a state that is left out might be held with the Fermi level between r²SCAN's band edge and HSE06's. The n-type limit lies beyond r²SCAN's own band edge, so such a state could pin the Fermi level sooner. A hole or an electron in a wide orbital that is made of a band's own states is taken to move with that band's edge from r²SCAN to HSE06. The formation energies above include that change, which is 0.74 eV for interstitial Ca (3+, spin 1/2) and 0.39 eV for interstitial Ca (+, spin 1/2).", "A self-trapped electron in the perfect crystal, which isn't counted here, costs nothing with the Fermi level 0.54 eV below the conduction-band bottom, so by this method it pins the Fermi level there first."]}, "run_times": {"this_property": ["Our DFT code, r²SCAN single point (20 atoms, 36 k-points): 10 s on 4 vCPUs (AMD EPYC).", "Our DFT code, HSE06 single point with band energies (20 atoms, 24 k-points, bands at 4 k-points): 66 s on 16 vCPUs (AMD EPYC).", "Our DFT code, r²SCAN single point with band energies (20 atoms, 90 k-points, bands at 4 k-points): 12 s on 4 vCPUs (AMD EPYC).", "Our DFT code, r²SCAN DFPT Γ-point phonons, permittivity and Born charges with their ground state (20 atoms, 36 k-points, further k-points of its own for the field's response): 56 s on 16 vCPUs (AMD EPYC).", "pydefect, finite-size charge corrections, 197 runs: 1 to 6 s each on 4 vCPUs, summing to 8.8 min.", "Its runs, timed or not, include those on the perfect crystal, and any on an element, but not those behind its hull of competing phases."]}}